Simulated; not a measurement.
{"formula": "Sr2Pd3Sn", "space_group": "R-3m", "property": "plasma frequency and Fermi velocity", "method": {"name": "r²SCAN", "program": "The DFT code and BoltzTraP2 26.3.1", "known_error": "In our tests on 28 metals, its plasma frequencies missed the measured ones by 13% in the median and were mostly too high, most of all in the magnets Fe and FeSn, at 1.7 and 2.6 times the measured."}, "notes": ["BoltzTraP2 interpolated the bands from 489 irreducible k-points. The sums over the Fermi surface are at 300 K, without spin–orbit coupling. The plasma frequency is Drude's, unscreened. All electrons are taken to have one mean free path λ, which isn't calculated. Correlations that make electrons heavier are left out."], "structure": {"cell": {"a": 5.904, "c": 13.121}, "sites": [["Sr", "6c", 0, 0, 0.3727], ["Pd", "9d", 0.5, 0, 0.5], ["Sn", "3a", 0, 0, 0]], "relaxed_in": "r²SCAN", "starting_structure": "a calculated one from the Alexandria database"}, "values": {"plasma_frequency_eV": 3.98, "rms_fermi_velocity_1e5_m_per_s": 5.98, "resistivity_times_mean_free_path_1e-16_ohm_m2": 20.4, "lowest_plasma_frequency_eV": 3.35, "highest_plasma_frequency_eV": 5.0, "resistivity_times_mean_free_path_along_best_axis_1e-16_ohm_m2": 13.5, "resistivity_times_mean_free_path_along_worst_axis_1e-16_ohm_m2": 27.3}, "ground_state": {"method": "r²SCAN", "program": "dft", "energy_above_hull_meV_per_atom": 16, "magnetic_order": "none"}, "notes_on_the_results": {"notes": ["The plasma frequency is 3.35 eV in the ab plane and 5.00 along c, with a root mean square of 3.98. On their own k-mesh, these sums have 0.37 states per eV and atom at the Fermi level.", "The resistivity times λ is 27.3 × 10⁻¹⁶ Ω m² in the ab plane and 13.5 along c, with a harmonic mean of 20.4."]}, "run_times": {"this_property": ["r²SCAN single point with band energies, 2 runs (6 atoms, 7×7×7 k-mesh): 16 s (bands at 77 k-points) and 26 s (bands at 189 k-points) on 4 vCPUs (AMD EPYC).", "r²SCAN single point with band energies, 3 runs (6 atoms, 7×7×7 k-mesh): from 9 s to 19 s (both of those: bands at 320 k-points) on 16 vCPUs (AMD EPYC), summing to 42 s.", "BoltzTraP2, band interpolation and Boltzmann transport, 3 runs (6 atoms, 4 bands): from 6 s (77 irreducible k-points) to 7 s (189 irreducible k-points) on 4 vCPUs (Intel Xeon), summing to 19 s.", "Together these used 15 vCPU-minutes."]}}